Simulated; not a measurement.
{"formula": "Rb2TiO3", "space_group": "Cmcm", "property": "electric field gradients and quadrupole couplings", "method": {"name": "r²SCAN", "program": "dft", "known_error": "In our tests on 74 crystals, 83 quadrupole couplings of various elements lay typically 10% from the measured ones, and within 25% four times in five, though small ones can be far off."}, "notes": ["The gradients are for atoms at rest. Vzz is the tensor's principal value of largest size. A coupling is the size of eQVzz/h, for the isotope's tabulated quadrupole moment Q (Stone, IAEA, INDC(NDS)-0833, 2021). A site's number counts its element's sites in the structure's order.", "The remaining notes are on the crystal's structure and ground state.", "In a wide-gap oxide of Ti, V, Nb, Ta, Mo or W, the gap in r²SCAN is typically 0 to 15% below the measured edge of absorption, by our tests."], "structure": {"cell": {"a": 10.479, "b": 7.288, "c": 5.482}, "sites": [["Rb", "8g", 0.1618, 0.1496, 0.25], ["Ti", "4c", 0, 0.581, 0.25], ["O", "4c", 0, 0.8234, 0.25], ["O", "8e", 0.3795, 0, 0]], "relaxed_in": "r²SCAN", "starting_structure": "a calculated one from the Open Quantum Materials Database"}, "values": {"sites": {"Rb": {"Vzz_1e21_V_per_m2": -4.58, "asymmetry": 0.15, "isotope": "87Rb", "quadrupole_coupling_size_MHz": 14.8, "highest_NQR_line_MHz": 7.42}, "Ti": {"Vzz_1e21_V_per_m2": 1.84, "asymmetry": 0.77, "Vzz_axis": "along b (towards a neighbouring O)", "isotope": "49Ti", "quadrupole_coupling_size_MHz": 11.0, "highest_NQR_line_MHz": 2.21}, "O1": {"Vzz_1e21_V_per_m2": -0.94, "asymmetry": 0.55, "isotope": "17O", "quadrupole_coupling_size_MHz": 0.583, "highest_NQR_line_MHz": 0.166}, "O2": {"Vzz_1e21_V_per_m2": -0.49, "asymmetry": 0.77, "isotope": "17O", "quadrupole_coupling_size_MHz": 0.306, "highest_NQR_line_MHz": 0.084}}}, "ground_state": {"method": "r²SCAN", "program": "dft", "energy_above_hull_meV_per_atom": 0, "magnetic_order": "none"}, "run_times": {"this_property": ["r²SCAN single point with electric field gradients (12 atoms, 192 k-points): 17 s on 4 vCPUs (Intel Xeon)."]}}